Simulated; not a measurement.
{"formula": "Ca4Hf4O11", "space_group": "Pm", "property": "piezoelectric response", "method": {"name": "r²SCAN, from the Berry phases and stresses of strained cells, the Born charges and the vibrations at Γ, at 0 K", "program": "dft", "known_error": "In our tests of r²SCAN on three crystals like wurtzite, d₃₃ was 2 to 20% from the measured one, and a soft crystal's coefficients, or those whose electrons' and atoms' parts largely cancel, can be much further off."}, "notes": ["The coefficients are the independent ones of one domain, in Voigt's notation, with x along a and y in the plane of a and b. e is for a held strain, and d for a free crystal. Both change sign in the inverted crystal.", "The values leave out spin–orbit coupling."], "structure": {"cell": {"a": 5.575, "b": 7.962, "c": 5.728, "beta": 89.97}, "sites": [["Ca", "1a", 0, 0, 0], ["Ca", "1a", 0.4799, 0, 0.4953], ["Ca", "1b", 0.4967, 0.5, 0.5778], ["Ca", "1b", 0.9656, 0.5, 0.0968], ["Hf", "2c", 0.4896, 0.2503, 0.0442], ["Hf", "2c", 0.989, 0.2503, 0.547], ["O", "1a", 0.5932, 0, 0.0866], ["O", "1a", 0.8892, 0, 0.5868], ["O", "1b", 0.0859, 0.5, 0.5077], ["O", "2c", 0.1902, 0.1968, 0.2475], ["O", "2c", 0.293, 0.1988, 0.7482], ["O", "2c", 0.69, 0.2998, 0.344], ["O", "2c", 0.789, 0.3025, 0.8454]], "relaxed_in": "r²SCAN", "starting_structure": "a calculated one from the Open Quantum Materials Database"}, "values": {"largest_longitudinal_e_C_per_m2": 1.09, "largest_longitudinal_d_pC_per_N": 4.4, "largest_shear_d_pC_per_N": 4.9, "size_of_hydrostatic_d_pC_per_N": 3.5, "largest_longitudinal_g_mV_m_per_N": 15.9, "largest_thickness_coupling_k2_percent": 1.5, "largest_shear_thickness_coupling_k2_percent": 0.7, "largest_clamped_film_e31f_C_per_m2": 0.38, "largest_harvesting_figure_GPa": 0.51, "e_C_per_m2": {"e11": -1.01, "e12": 0.07, "e13": -0.3, "e15": 0.06, "e24": -0.36, "e26": -0.09, "e31": -0.43, "e32": -0.22, "e33": -0.54, "e35": -0.42}, "d_pC_per_N": {"d11": -4.4, "d12": 1.7, "d13": 0.2, "d15": 0.5, "d24": -4.1, "d26": -1.2, "d31": -1.0, "d32": -0.1, "d33": -1.3, "d35": -3.9}, "elastic_constants_GPa": {"C11": 264, "C12": 76.9, "C13": 114, "C22": 232, "C23": 80.0, "C33": 314, "C44": 89.4, "C55": 108, "C66": 79.4, "C15": 0.2, "C25": 1.1, "C35": -0.7, "C46": -1.1}}, "ground_state": {"method": "r²SCAN", "program": "dft", "energy_above_hull_meV_per_atom": 68, "magnetic_order": "none"}, "notes_on_the_results": {"notes": ["The longitudinal e is largest in size along (x, y, z) = (0.87, 0.00, 0.49), at −1.09 C/m². Of that, −0.03 comes from the electrons with the atoms held, and −1.06 from the atoms' shifts.", "A plate's most nearly longitudinal thickness vibration has a coupling k² of up to 1.5%, with the plate's normal along (x, y, z) = (0.96, 0.00, 0.28). Along it, the static permittivity with the cell held is 30.6, and the stiffness against stretching is 273 GPa. A shear thickness vibration's k² is up to 0.7%, with the normal along (x, y, z) = (−0.25, 0.00, 0.97). Its motion is along (x, y, z) = (0.96, 0.00, 0.27), with an e of 0.44 C/m² in size and a stiffness at zero field of 102 GPa. The static permittivity along that normal is 30.4.", "In a film that its substrate holds in the plane, the transverse coefficient e₃₁,f, which is the charge on its faces for a stretch in the plane, is up to 0.38 C/m² in size, with the film's normal along (x, y, z) = (−0.96, 0.00, 0.28). With that normal, e₃₁,f is −0.38 C/m² for a stretch along (x, y, z) = (0.00, 1.00, 0.00), against −0.26 for one across that. Of the −0.38, +0.03 comes from the electrons with the atoms held, and −0.41 from the atoms' shifts, to which the vibration at 313 cm⁻¹ (68% O, 17% Hf and 15% Ca, by kinetic energy) gives −0.25. The harvesting figure e₃₁,f²/ε is up to 0.51 GPa, with the normal along (x, y, z) = (−0.96, 0.00, 0.27), where the film's relative permittivity is 32.0.", "In size, the largest longitudinal d is 4.4 pC/N, along (x, y, z) = (1.00, 0.00, 0.09). The largest voltage coefficient g of a plate with electrodes on its faces, which is d over the free crystal's permittivity, both along its normal, is 15.9 mV m/N, along (x, y, z) = (0.99, 0.00, 0.15). The largest shear coefficient of any cut is 4.9 pC/N in size, with the field along (x, y, z) = (−0.72, 0.61, 0.32), and the shear in a plane that contains the field. The hydrostatic coefficient, which is the polarisation that an equal pressure on all sides gives, is 3.5 pC/N in size.", "The remaining notes are on the crystal's structure and ground state.", "At its size, the gap in r²SCAN is typically 20 to 40% too narrow, by our tests, and can be under half the real one."]}, "run_times": {"this_property": ["r²SCAN DFPT Γ-point phonons, permittivity and Born charges with their ground state (19 atoms, 96 k-points, further k-points of its own for the field's response): 16 s on one H100 GPU.", "r²SCAN single point with Berry-phase polarisation, 9 runs (19 atoms, 384 k-points): 35 to 76 s each on 16 vCPUs, summing to 8.0 min.", "Together these used 2.1 vCPU-hours and 16 s of an H100."]}}